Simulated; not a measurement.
{"formula": "Ag3SbS3", "space_group": "R3c", "property": "Pockels effect", "method": {"name": "r²SCAN perturbation theory for χ⁽²⁾, the Raman tensors and the Born charges, and r²SCAN+rVV10 finite displacements for the vibrations at Γ, in a clamped cell at 0 K and at low optical frequency", "program": "The DFT code, with our own scripts for combining those by Veithen, Gonze and Ghosez's formula", "known_error": "The error of these figures isn't known, since our tests against measurement counted no such run."}, "notes": ["The values leave out spin–orbit coupling.", "The remaining notes are on the crystal's structure and ground state.", "A real form can lie above another if it is made at high pressure or temperature. DFT can also misrank two forms, as r²SCAN puts rutile above anatase, and hcp Co above bcc.", "r²SCAN+rVV10 puts Cu's and Ag's filled d levels too high, so such a compound's gap is typically 0.6 to 1.1 eV too narrow, and can close."], "caution": "The crystal's structure or ground state is in some doubt; see the notes after the results.", "values": {"largest_r_pm_per_V": null, "largest_n3r_pm_per_V": null, "largest_n3r_over_the_permittivity_along_the_field_pm_per_V": null}, "structure": {"cell": {"a": 10.848, "c": 9.029}, "sites": [["Ag", "18b", 0.0858, 0.3784, 0], ["Sb", "6a", 0, 0, 0.5259], ["S", "18b", 0.1004, 0.2253, 0.6674]], "relaxed_in": "r²SCAN+rVV10", "starting_structure": "a calculated one from the Materials Project"}, "measured": ["The measured refractive index is 2.88, for light of 671 nm polarised along c (quoted by Fleischer et al., U.S. Geological Survey Bulletin 1627, 1984).", "The measured refractive index is 3.08, for light of 671 nm polarised in the basal plane (quoted by Fleischer et al., U.S. Geological Survey Bulletin 1627, 1984).", "An index that is measured with visible or near-infrared light lies above its long-wavelength limit, and the more so the nearer the light is to the gap."], "ground_state": {"method": "r²SCAN+rVV10", "program": "dft", "energy_above_hull_meV_per_atom": 15, "magnetic_order": "none"}, "notes_on_the_results": {"notes": ["This run failed a check, so its figures are only in these notes, as calculated, and aren't given as values. A polar vibration, at 15 cm⁻¹, is too near zero to tell whether the crystal would distort, since for such a vibration a real frequency under 20 cm⁻¹ can't be told from an imaginary one. That vibration's kinetic energy is 87% Ag.", "The electrons' response keeps r²SCAN's own gap, which is about 1.0 eV on its k-mesh, though a mesh can miss the band edges. The cell is clamped, as above its acoustic resonances, so the part that a piezoelectric strain adds is left out.", "r in pm/V, with its electrons' and its ions' parts in brackets, and x along a and z along c: r₃₃ = +3.37 (+3.25, +0.12), r₂₂ = −0.85 (+0.31, −1.17), r₅₁ = −0.79 (−0.32, −0.47), r₁₃ = −0.43 (−0.28, −0.15), and symmetry gives the rest.", "The largest coefficient for any polarisation of the light and direction of the field is 3.37 pm/V, for light polarised along c and a field along c. The clamped permittivity along that field is 12.5.", "Of that coefficient, taken as positive, the electrons give +3.25 pm/V and the ions +0.12. The ions' largest parts come from the vibrations at 45 cm⁻¹ (−2.99 pm/V, with its kinetic energy 85% on Ag), 315 cm⁻¹ (+1.46 pm/V, with 90% on S) and 271 cm⁻¹ (+0.88 pm/V, with 73% on S and 25% on Ag).", "The electrons' refractive index n at low frequency is 2.973 for light polarised across c and 2.811 along it. A field E changes the refractive index n by −n³rE/2.", "The product n³r reaches 74.8 pm/V, for about the same light and field as r.", "The ratio of n³r to the clamped permittivity along the field reaches 6.01 pm/V, for about the same light and field as r.", "The remaining notes are on the crystal's structure and ground state.", "The crystal's relaxation moved far from the starting structure.", "The crystal lies 15 meV per atom above another structure of this formula, a measured one (COD 9009268) in space group P2_1/c."]}, "run_times": {"this_property": ["r²SCAN DFPT Raman tensors and χ⁽²⁾ with their ground state (14 atoms, 4×4×4 k-mesh, further k-points of its own for the field's response): 2.0 min on 16 vCPUs (AMD EPYC).", "r²SCAN+rVV10 finite-difference Γ-point phonons with their ground state (14 atoms, 54 k-points): 82 s on 16 vCPUs (AMD EPYC).", "r²SCAN DFPT permittivity and Born charges with their ground state (14 atoms, 54 k-points, further k-points of its own for the field's response): 31 s on 16 vCPUs (AMD EPYC).", "Together these used 62 vCPU-minutes."]}}